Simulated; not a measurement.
{"kind": "the pinning of a ferroelectric domain wall by a point defect", "material": "HfO₂", "phase": "the polar orthorhombic phase (Pca2₁), with its long axis a, its polar and spacer layers of oxygen stacked along b, and its polar axis c. Its non-polar parent is taken as the cubic fluorite", "condition": "on its own relaxed lattice", "wall": "head-to-tail 90° wall on (011), a twin that exchanges b and c, by the operation (a,c,b)", "domains": "B is A under the operation (a,c,b) about a cation's site of the cubic fluorite. The tetragonal pattern is the oxygen columns' alternating shift along a.", "route": "As the wall moves, each oxygen stays within its own tetrahedron of cations.", "defect": "Y in place of Hf, with a charge of −1", "site": "at (0.5, 0.5, 0) of the non-polar parent's cell", "method": "Plane-wave PAW DFT at 0 K, with no applied field and no zero-point energy, in our DFT code, whose builds are named with the runs below. The main method is r²SCAN+rVV10, on whose forces the structures were relaxed. The periodic cell has 264 sites and two walls, and is 39 Å long. Its vectors are held at the clean cell's, midway through a step. The defect repeats every 8.8 Å along the wall, one to 74 Å², and every energy is for that area. A uniform background balances its charge, with no correction. Its images make a charged sheet, whose field can attract a wall that is more polarisable than a domain. One wall was put at 4 places, 3.6 Å apart. At each, the defect began on its own site, wherever the switching had carried that, and its diffusion wasn't searched. Deep in a domain the defect lies 11.3 Å or more from either wall. Each time DFT relaxed it, the learned potential PET-MAD then relaxed 11 shaken copies, and DFT tried the lowest other forms that it found, and those from the wall's other places, if any. PET-MAD also relaxed up to 12 starts each time with one nearby oxygen moved by about 1 Å. DFT tried up to three low forms from those, and any like forms from the other places, short of a hop, which lowered none of the structures. A wall's stated distance leaves out any slide or lean of under a fifth of a step. At its lowest place, the host's moves and any empty site count from a clean cell whose wall lies only about there, which can shift them by 0.1 Å or more. A climbing elastic band joins each place to the next. It began on the clean wall's path, and on another too where PET-MAD found a lower one from other orders of the moving rows. The values in r²SCAN, PBEsol, LDA and HSE06 are single points on the main method's structures, stretched to each one's own lattice, which tend to agree better than separate relaxations would. Our DFT code's energies are on a shifted 2×2×1 k-mesh, at a cutoff of 540 eV (510 in HSE06). Its search for lower electronic states was on for each of those points, which were closed shells, without spin.", "numerical_checks": "For 55 cases in AlN, GaN and ZnO, a cell of 1.5 or 2 times the area, with longer columns, changed 54 bindings by 0.012 eV on average (7% of their mean size, and 0.15 eV at most, though some under 0.04 eV rose by half or more), and one by 0.22 eV, or 46% (GaN's N vacancy with a charge of +3, which took another form in the wider cell). But the barrier through the defect, less the clean wall's, fell in 46 of the 47 that have one, on average by about 100% of its mean size, and in nine enough to change its sign. For three defects in PbTiO₃, at 2.25 times the area, those two changes were 27% and 87%. For six at HfO₂'s Pbca wall, at twice the area, they were 7% and 104%, and for a charged vacancy the second changed sign. At another of HfO₂'s (010) walls three bindings fell by 8 to 38%, most for a charged vacancy that had held the wall partway through a step. So barriers, and such bindings, hold only for the cell that is named. Other walls of fluorites, and the niobates, hadn't been compared so. In 16 cases VASP's bindings on the same structures differed by 4% on average. Three times as many shaken copies changed none of 15 defects in AlN, HfO₂ and PbTiO₃ by over 1 meV, but shakes can miss a lower form altogether. Only fluorites can have had such starts, and the method says if they did. ", "series": ["The head-to-tail 90° wall on (011), a twin that exchanges b and c, by the operation (a,c,b), moving so that each oxygen stays within its own tetrahedron of cations, in HfO₂, on its own relaxed lattice, with a defect at (0.5, 0.5, 0) of the non-polar parent's cell, in a supercell of 264 sites, changing the defect", "The head-to-tail 90° wall on (011), a twin that exchanges b and c, by the operation (a,c,b), moving so that each oxygen stays within its own tetrahedron of cations, with Y in place of a cation, with a charge of −1, at (0.5, 0.5, 0) of the non-polar parent's cell, in a supercell of 264 sites, changing the crystal"], "lab_check": "No measured wall energy, barrier or binding energy was found for HfO₂ or ZrO₂, so these values are unchecked. Of the first twelve 180° walls calculated in Hf₀.₅Zr₀.₅O₂, the main method's lowest is the one that is locally Pbca, which is the one that has been imaged (PMC8814215). That is a weak test, since earlier calculations agree. A preprint's line scans find more La at two of HfO₂'s walls than in the domains (arXiv:2603.15041), and our mark, set beforehand, was that La paired with a vacancy binds by over 0.05 eV at more than half of the walls. It does so at four of the six that were calculated, one of them by only 0.07 eV, and the other two give no binding, since the vacancy hops. That too is weak, as it tests only a sign, and our rule for telling a hop was settled after those runs.", "doubts": ["Some of these results are doubtful; see the notes after them."], "frame": "The wall lies in the xy plane, with the domain A above it and B below, and a step moves it upwards, so that B grows. From the non-polar parent, A's cations are shifted against its anions towards +x, and B's towards −x, and at a 90° wall both towards +z as well. A row is a line of atoms along x.", "meanings": "The binding energy is how far the lowest of the wall's places lies below the defect deep in the domain that it prefers. It's about zero or negative for a defect that repels the wall. The highest climb is the largest rise from any place to a later one as the wall passes, where steps beyond those calculated are taken to have the clean barrier.", "binding_energy_eV": {"r²SCAN+rVV10": 0.106, "r²SCAN": 0.097, "PBEsol": 0.088, "LDA": 0.105, "HSE06": 0.085}, "energy_deep_in_B_less_that_deep_in_A_eV": {"r²SCAN+rVV10": 0.023, "r²SCAN": 0.025, "PBEsol": 0.022, "LDA": 0.022, "HSE06": 0.025}, "clean_wall's_barrier_eV": {"r²SCAN+rVV10": 0.069, "r²SCAN": 0.064, "PBEsol": 0.079, "LDA": 0.088, "HSE06": 0.06}, "highest_climb_to_pass_the_defect_upwards_and_downwards_eV": {"r²SCAN+rVV10": [0.197, 0.175], "r²SCAN": [0.186, 0.161], "PBEsol": [0.189, 0.167], "LDA": [0.215, 0.193], "HSE06": [0.17, 0.145]}, "agreement": "The methods agree on the sign of the defect's binding energy to the wall, and span 20% of the largest value. The methods agree on the sign of the highest climb to pass the defect, in the harder direction, less the clean wall's barrier, and span 14% of the largest value.", "as_the_wall_passes": {"states": ["defect deep in A", "wall 4.2 Å below the defect", "top of band 1", "wall 0.6 Å below the defect", "top of band 2", "wall 4.0 Å above the defect", "top of band 3", "wall 6.5 Å above the defect", "defect deep in B"], "energies_eV": {"r²SCAN+rVV10": [0.0, -0.043, -0.014, -0.106, 0.027, -0.02, -0.001, -0.046, 0.023], "r²SCAN": [0.0, -0.034, -0.011, -0.097, 0.025, -0.004, 0.002, -0.035, 0.025], "PBEsol": [0.0, -0.032, 0.007, -0.088, 0.038, 0.001, 0.018, -0.034, 0.022], "LDA": [0.0, -0.047, -0.002, -0.105, 0.034, -0.017, 0.021, -0.043, 0.022], "HSE06": [0.0, -0.024, -0.005, -0.085, 0.018, -0.005, -0.005, -0.035, 0.025]}}, "in_r²SCAN+rVV10": {"clean_wall_energy_mJ_per_m2": 348, "single_domain": {"lattice_Å": {"a": 5.231, "b": 5.018, "c": 5.043}, "change_of_polarisation_as_the_wall_passes_by_Berry_phases_µC_per_cm2": 76.6}, "deep_in_A": {"Y in place of Hf": {"distances_to_the_nearest_counter_ions_Å": [2.15, 2.21, 2.26, 2.28, 2.3, 2.33, 2.33, 3.16], "Bader_charge": 2.25}, "furthest_move_of_a_host_atom": "O, by 0.17 Å"}, "deep_in_B": {"Y in place of Hf": {"distances_to_the_nearest_counter_ions_Å": [2.14, 2.21, 2.26, 2.29, 2.3, 2.33, 2.33, 3.19], "Bader_charge": 2.24}, "furthest_move_of_a_host_atom": "O, by 0.16 Å"}, "at_the_lowest_of_the_wall's_places": {"Y in place of Hf": {"distances_to_the_nearest_counter_ions_Å": [2.16, 2.19, 2.24, 2.26, 2.3, 2.4, 2.7, 2.71], "Bader_charge": 2.25}, "furthest_move_of_a_host_atom": "O, by 0.20 Å"}}, "from_the_last_filled_level_to_the_first_empty_one_on_the_k-mesh_deep_in_A_deep_in_B_and_at_the_lowest_place_eV": {"about": "The charged sheet bends the bands across this cell, which can narrow these by 1 eV or more, and in a squat cell its images can widen them. So they're neither the crystal's gap nor a lone defect's level.", "r²SCAN+rVV10": [4.78, 4.75, 4.59], "HSE06": [5.88, 5.85, 5.69], "with_the_walls_and_no_defect": {"r²SCAN+rVV10": 4.98, "HSE06": 6.11}}, "structure_in_r²SCAN+rVV10": {"about": "The atoms within 3.9 Å of the defect at the lowest of the wall's places, in Å from it.", "atoms": ["Y 0.000 0.000 0.000", "O -0.429 -0.895 1.924", "O -1.994 0.748 -0.524", "O 0.404 -0.924 -1.998", "O 1.968 1.116 -0.034", "O -0.037 1.787 1.447", "O 1.777 -1.604 0.168", "O -0.057 1.703 -2.090", "O -1.969 -1.856 0.009", "Hf 1.693 -2.531 -1.701", "Hf 1.902 2.323 1.832", "Hf 3.551 -0.242 0.177", "Hf 1.680 2.690 -1.632", "Hf -0.234 0.082 -3.588", "Hf -3.594 -0.236 0.178", "Hf -2.083 2.399 -1.770", "Hf -1.710 -2.519 1.994", "O 1.784 0.614 3.124", "O -0.060 -3.477 1.320", "Hf -1.713 2.696 1.979", "Hf 0.074 -0.266 3.765", "Hf 1.882 -2.880 1.823"]}, "notes_on_the_results": {"doubts": ["The potential steps by 0.10 V at the wall, and the periodic cell distorts that, which can move this charged defect's energies by about 0.05 eV.", "From 1 of its places all or part of the flat wall leant or moved, as it relaxed or in the search for lower forms."]}, "run_times": ["r²SCAN+rVV10 relaxation of the unit cell in our DFT code, with starts or steps proposed by the learned potential PET-MAD, and its Berry phases (12 atoms): 73 s on 8 vCPUs (AMD EPYC).", "r²SCAN+rVV10 relaxations and elastic bands of a clean wall in our DFT code, with starts or steps proposed by the learned potential PET-MAD (132 atoms): 3,622 s on 8 vCPUs (AMD EPYC).", "r²SCAN+rVV10 single points in our DFT code, with a search for lower electronic states (132 atoms): 1,053 s on 8 vCPUs (AMD EPYC).", "r²SCAN+rVV10 relaxations and elastic bands of the clean wall in the defect's cell, in our DFT code, with starts or steps proposed by the learned potential PET-MAD (264 atoms): 4,125 s on 32 vCPUs (AMD EPYC).", "r²SCAN+rVV10 relaxations of the defect with the wall at one place, in our DFT code, with starts or steps proposed by the learned potential PET-MAD, 6 runs (264 atoms): 368 to 888 s each on 16 vCPUs (AMD EPYC).", "r²SCAN+rVV10 relaxations in our DFT code, where the defect's forms at the wall's places differed, from each other's: 7 s on 16 vCPUs (AMD EPYC).", "a search by the learned potential PET-MAD for forms of the defect with one anion moved far, and r²SCAN+rVV10 relaxations in our DFT code of any low ones, 6 runs: 153 to 380 s each on 16 vCPUs (AMD EPYC, AMD EPYC 9755, Intel Xeon Platinum 8124M).", "r²SCAN+rVV10 elastic bands of one step of the wall, in our DFT code, with starts or steps proposed by the learned potential PET-MAD, 3 runs (264 atoms): 2,970 to 4,935 s each on 16 vCPUs (AMD EPYC, Intel Xeon).", "r²SCAN+rVV10 single points in our DFT code, with a search for lower electronic states, 2 runs (264 atoms): 2,126 to 10,308 s each on 16 vCPUs (AMD EPYC, Intel Xeon).", "r²SCAN relaxation of the unit cell in our DFT code, with starts or steps proposed by the learned potential PET-MAD, and its Berry phases (12 atoms): 61 s on 8 vCPUs (AMD EPYC).", "r²SCAN single points in our DFT code, with a search for lower electronic states, 2 runs (264 atoms): 1,973 to 8,697 s each on 16 vCPUs (AMD EPYC, Intel Xeon).", "PBEsol relaxation of the unit cell in our DFT code, with starts or steps proposed by the learned potential PET-MAD, and its Berry phases (12 atoms): 63 s on 8 vCPUs (AMD EPYC).", "PBEsol single points in our DFT code, with a search for lower electronic states, 2 runs (264 atoms): 509 to 1,818 s each on 16 vCPUs (AMD EPYC).", "LDA relaxation of the unit cell in our DFT code, with starts or steps proposed by the learned potential PET-MAD, and its Berry phases (12 atoms): 55 s on 8 vCPUs (AMD EPYC).", "LDA single points in our DFT code, with a search for lower electronic states, 2 runs (264 atoms): 508 to 1,527 s each on 16 vCPUs (AMD EPYC, Intel Xeon).", "HSE06 relaxation of the unit cell in our DFT code, with starts or steps proposed by the learned potential PET-MAD (12 atoms): 63 s on 8 vCPUs (AMD EPYC).", "HSE06 single points in our DFT code, with a search for lower electronic states, 2 runs (264 atoms): 263 to 452 s each on one H100."]}